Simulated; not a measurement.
{"material": "P6/mmm AlB₂(0001) on P6₃/mmc Ti₃Al(0001)", "family": "joints between two conductors", "design": {"substrate": "Ti3Al", "film": "AlB2", "fit": 1}, "method": "One abrupt interface between two stoichiometric slabs in vacuum, at 0 K, with the film strained to the substrate. Indices are on the axes of each space group's standard setting. Each crystal was relaxed beforehand in r²SCAN+rVV10 in VASP. The learned potential PET-MAD ranked its faces and endings, and with D3 chose the arrangement, and but for magnetic metals and some other magnets set the film's thinning and inner displacements and each slab's far face, which DFT holds as they are. r²SCAN+rVV10 in our DFT code (PAW, 480 eV, dipole correction) relaxed up to 6 Å on each side of the interface, and the same atoms of each slab alone, for up to three pairs of endings. The values are those of the pair with the highest work of separation less the cost of its two cuts, which is the potential's less what the bare slabs gain in DFT.", "check_against_measurements": {"summary": "The works were compared with published values for 30 pairs. The 6 pairs of solid elements, whose values rest on estimated surface energies, were 0.27 J/m² off (root mean square), but the 24 of a metal on a carbide, nitride or boride, mostly measured as liquid drops and then raised by 28% (the median by which the solid metals' calculated surface energies exceed their liquids' measured surface tensions), were 1.3 J/m² too high on average, and their differences hardly beat predicting none (1.15 against 1.26 J/m²). The work functions of 41 faces, nearly all of elements, were 0.31 eV off, and 0.11 eV too low on average. Works between other compounds, and the distance, are unchecked. About a fifth of the library was added after this comparison: most of its magnets, ordered alloys and semimetals, every crystal of over 24 atoms, and those with Pr, Nd or a noble gas.", "properties": {"work of separation": {"bar": "missed, with an error in a change of 1.18 J/m², against a bar of 0.45 and 1.44 for predicting no change", "least_change_taken_as_resolved": "1.45 J/m²"}, "contact potential": {"bar": "missed, with an error in a change of 0.41 eV, against a bar of 0.30 and 0.82 for predicting no change", "least_change_taken_as_resolved": "0.45 eV"}}}, "warnings": ["Nothing tests how far the two crystals would react in time, or whether this interface could be grown. Other faces, endings or oxygen contents can give very different values."], "substrate": {"formula": "Ti3Al", "space_group": "P6_3/mmc", "lattice_lengths_A": [5.74, 5.74, 4.624], "face": "(0001)", "cells_in_the_ending": 1, "outer_planes_before_relaxing": "Ti₃Al, Ti₃Al at 2.3 Å", "on_the_relaxed_bare_face": "each element's outermost atom lies at a depth of 0.0 Å for Al and 0.1 Å for Ti", "bare_work_function_eV": 4.36}, "film": {"formula": "AlB2", "space_group": "P6/mmm", "lattice_lengths_A": [2.988, 2.988, 3.265], "face": "(0001)", "cells_in_the_ending": 1, "outer_planes_before_relaxing": "B₂, Al at 1.6 Å", "on_the_relaxed_bare_face": "each element's outermost atom lies at a depth of 0.0 Å for B and 1.5 Å for Al", "note": "The lattice lengths are the unstrained crystal's, and the bare levels the strained film's.", "bare_work_function_eV": 5.94}, "fit": "4 cells of AlB₂(0001) on 1 of Ti₃Al(0001), with [2-1-10] along [11-20], in 28.5 Å² and 68 atoms; the film is strained by −4.0% and −4.0% in the plane and +0.6% along its normal", "values": {"work_of_separation_J_per_m2": 6.44, "shortest_distance_across_A": 2.35, "contact_potential_eV": 1.58}, "standard_errors": {}, "definitions": {"work_of_separation_J_per_m2": "The energy to part the interface into two relaxed slabs, with the film still strained.", "shortest_distance_across_A": "The shortest distance between an atom of the substrate and one of the film.", "contact_potential_eV": "The film's work function less the substrate's, on the bare faces that join."}, "search": ["the learned potential PET-MAD, with D3's dispersion, relaxed 32 placings of 2 pairs of endings, and has a work of separation of 6.76 J/m² for this one", "Ti₃Al ends, before relaxing and in one cell of its face, in Ti₃Al, Ti₃Al at 2.3 Å", "AlB₂ ends, before relaxing and in one cell of its face, in B₂, Al at 1.6 Å"], "other_endings": [], "bonding": "shortest distance across 2.35 Å (B–Ti, the film's atom first); contacts within 1.17 times their covalent radii and 0.7 Å of both atoms' shortest: B–Ti 63.1 per nm² at 2.35–2.39 Å", "structure": {"cell_A": [[5.74, 0.0, 0.0], [-2.87, 4.971, 0.0], [0.0, 0.0, 35.84]], "symbols": "Ti Ti Ti Al Ti Ti Ti Al Ti Ti Ti Al Ti Ti Ti Al Ti Ti Ti Al Al B B Al B B Al B B Al B B Al B B Al B B Al B B Al B B Al B B Al B B Al B B Al B B Al B B Al B B Al B B Al B B", "substrate_atoms": 20, "positions_from_the_learned_potential_A": [[1.52, 0.87, 6.77], [2.87, 3.21, 6.77], [4.21, 0.88, 6.76], [-0.0, 3.31, 6.67], [1.42, 4.13, 8.99], [0.0, 1.68, 8.99], [-1.41, 4.13, 9.0], [2.87, 1.66, 9.05], [1.46, 0.85, 11.34], [2.87, 3.28, 11.34], [4.28, 0.85, 11.34], [-0.0, 3.31, 11.34], [1.4, 4.12, 13.62], [0.0, 1.7, 13.62], [-1.4, 4.12, 13.62], [2.87, 1.66, 13.66], [1.44, 0.84, 15.95], [2.87, 3.31, 15.95], [4.29, 0.84, 15.95], [-0.01, 3.32, 15.92], [-0.03, 3.31, 29.17], [1.41, 2.47, 27.36], [-0.02, 1.64, 27.36], [-0.03, 3.3, 25.77], [1.41, 2.47, 24.14], [-0.03, 1.64, 24.14], [-0.03, 3.3, 22.5], [1.41, 2.47, 20.88], [-0.02, 1.64, 20.88], [-0.01, 3.31, 19.23], [1.43, 2.48, 17.65], [-0.01, 1.66, 17.65], [2.84, 3.31, 29.17], [4.28, 2.47, 27.36], [2.85, 1.64, 27.36], [2.84, 3.3, 25.77], [4.28, 2.47, 24.14], [2.84, 1.64, 24.14], [2.84, 3.3, 22.5], [4.29, 2.47, 20.88], [2.85, 1.64, 20.9], [2.86, 3.31, 19.27], [4.29, 2.49, 17.65], [2.87, 1.66, 17.68], [1.41, 0.82, 29.17], [-0.02, 4.96, 27.36], [-1.46, 4.13, 27.36], [1.41, 0.82, 25.77], [-0.03, 4.95, 24.14], [-1.46, 4.13, 24.14], [1.41, 0.81, 22.5], [-0.02, 4.96, 20.88], [-1.45, 4.13, 20.88], [1.42, 0.82, 19.27], [2.86, 0.01, 17.65], [-1.44, 4.15, 17.65], [4.28, 0.82, 29.17], [2.85, 4.96, 27.36], [1.41, 4.13, 27.36], [4.28, 0.82, 25.77], [2.84, 4.95, 24.14], [1.41, 4.13, 24.14], [4.28, 0.81, 22.5], [2.85, 4.96, 20.9], [1.41, 4.13, 20.88], [4.29, 0.82, 19.26], [5.73, 0.0, 17.68], [1.43, 4.14, 17.65]], "relaxed_positions_A": [[1.52, 0.87, 6.77], [2.87, 3.21, 6.77], [4.21, 0.88, 6.76], [-0.0, 3.31, 6.67], [1.42, 4.13, 8.99], [0.0, 1.68, 8.99], [-1.41, 4.13, 9.0], [2.87, 1.66, 9.05], [1.46, 0.85, 11.34], [2.87, 3.28, 11.34], [4.28, 0.85, 11.34], [0.0, 3.31, 11.34], [1.41, 4.13, 13.65], [-0.01, 1.68, 13.65], [-1.42, 4.13, 13.65], [2.87, 1.66, 13.64], [1.45, 0.83, 15.96], [2.87, 3.29, 15.96], [4.29, 0.83, 15.96], [-0.0, 3.31, 15.87], [-0.01, 3.32, 29.18], [1.43, 2.49, 27.36], [-0.0, 1.66, 27.36], [-0.01, 3.31, 25.77], [1.43, 2.48, 24.14], [-0.01, 1.65, 24.14], [-0.01, 3.31, 22.5], [1.43, 2.48, 20.88], [-0.01, 1.65, 20.88], [-0.0, 3.31, 19.22], [1.44, 2.48, 17.65], [-0.0, 1.65, 17.64], [2.86, 3.32, 29.18], [4.3, 2.49, 27.36], [2.87, 1.66, 27.36], [2.86, 3.31, 25.77], [4.3, 2.48, 24.14], [2.86, 1.65, 24.14], [2.86, 3.31, 22.5], [4.3, 2.48, 20.88], [2.86, 1.65, 20.9], [2.86, 3.31, 19.23], [4.29, 2.48, 17.65], [2.87, 1.65, 17.67], [1.43, 0.84, 29.18], [-0.0, 4.97, 27.36], [-1.44, 4.14, 27.36], [1.43, 0.83, 25.77], [-0.01, 4.97, 24.14], [-1.44, 4.14, 24.14], [1.43, 0.82, 22.5], [-0.01, 4.97, 20.88], [-1.44, 4.14, 20.88], [1.43, 0.82, 19.23], [2.86, 0.0, 17.65], [-1.44, 4.14, 17.64], [4.3, 0.84, 29.18], [2.87, 4.97, 27.36], [1.43, 4.14, 27.36], [4.3, 0.83, 25.77], [2.86, 4.97, 24.14], [1.43, 4.14, 24.14], [4.3, 0.82, 22.5], [2.86, 4.97, 20.9], [1.43, 4.14, 20.88], [4.3, 0.82, 19.23], [5.74, -0.0, 17.67], [1.43, 4.14, 17.64]], "largest_force_eV_per_A": 0.024}, "run_times": ["structure search with the learned potential PET-MAD and D3 (68 atoms): 143 s on 16 vCPUs (AMD EPYC).", "r²SCAN+rVV10 relaxation of a slab in our DFT code, 3 runs (20 to 68 atoms): 59 to 108 s each on 16 vCPUs (Intel Xeon).", "r²SCAN+rVV10 single point of a slab in our DFT code, 3 runs (20 to 68 atoms): 39 to 120 s each on 16 vCPUs (Intel Xeon)."]}